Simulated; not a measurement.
{"formula": "K2Mg3H8", "space_group": "C2/m", "property": "electric field gradients and quadrupole couplings", "method": {"name": "r²SCAN", "program": "dft", "known_error": "In our tests on 74 crystals, 83 quadrupole couplings of various elements lay typically 10% from the measured ones, and within 25% four times in five, though small ones can be far off."}, "notes": ["The gradients are for atoms at rest. Vzz is the tensor's principal value of largest size. A coupling is the size of eQVzz/h, for the isotope's tabulated quadrupole moment Q (Stone, IAEA, INDC(NDS)-0833, 2021). A site's number counts its element's sites in the structure's order.", "Our tests had no ²H.", "The remaining notes are on the crystal's structure and ground state.", "The gap in r²SCAN is typically 20 to 30% too narrow, by our tests."], "caution": "Some of these results are doubtful; see the notes after them.", "values": {"sites": {"K": {"Vzz_1e21_V_per_m2": -2.05, "asymmetry": 0.51, "isotope": "39K", "quadrupole_coupling_size_MHz": 2.99, "highest_NQR_line_MHz": 1.56}, "Mg1": {"Vzz_1e21_V_per_m2": 1.35, "asymmetry": 0.57, "Vzz_axis": "at 79° to the line to its nearest atom, an H", "isotope": "25Mg", "quadrupole_coupling_size_MHz": 6.49, "highest_NQR_line_MHz": 1.85}, "Mg2": {"Vzz_1e21_V_per_m2": 1.15, "asymmetry": 0.65, "Vzz_axis": "at 87° to the line to its nearest atom, an H", "isotope": "25Mg", "quadrupole_coupling_size_MHz": 5.52, "highest_NQR_line_MHz": 1.55}, "H1": {"Vzz_1e21_V_per_m2": -0.121, "asymmetry": 0.83, "isotope": "2H", "quadrupole_coupling_size_MHz": 0.0084, "highest_NQR_line_MHz": 0.008}, "H2": {"Vzz_1e21_V_per_m2": -0.33, "asymmetry": 0.38, "isotope": "2H", "quadrupole_coupling_size_MHz": 0.023, "highest_NQR_line_MHz": 0.019}, "H3": {"Vzz_1e21_V_per_m2": -0.36, "asymmetry": 0.54, "isotope": "2H", "quadrupole_coupling_size_MHz": 0.025, "highest_NQR_line_MHz": 0.022}}}, "structure": {"cell": {"a": 12.37, "b": 6.227, "c": 5.202, "beta": 110.1}, "sites": [["K", "4i", 0.2804, 0, 0.8356], ["Mg", "2a", 0, 0, 0], ["Mg", "4h", 0, 0.2593, 0.5], ["H", "4i", 0.0876, 0, 0.4069], ["H", "4i", 0.3996, 0, 0.5153], ["H", "8j", 0.0871, 0.2112, 0.8808]], "relaxed_in": "r²SCAN", "starting_structure": "a calculated one from the Alexandria database"}, "ground_state": {"method": "r²SCAN", "program": "dft", "energy_above_hull_meV_per_atom": 34, "magnetic_order": "none"}, "notes_on_the_results": {"notes": ["Where the asymmetry is near 1, Vzz's sign and axis say little."]}, "run_times": {"this_property": ["r²SCAN single point with electric field gradients (13 atoms, 192 k-points): 13 s on 4 vCPUs (Intel Xeon)."]}}